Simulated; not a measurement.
{"formula": "Sr2Zn4In3Sn", "space_group": "P-4m2", "property": "plasma frequency and Fermi velocity", "method": {"name": "r²SCAN", "program": "The DFT code and BoltzTraP2 26.3.1", "known_error": "In our tests on 28 metals, its plasma frequencies missed the measured ones by 13% in the median and were mostly too high, most of all in the magnets Fe and FeSn, at 1.7 and 2.6 times the measured."}, "notes": ["BoltzTraP2 interpolated the bands from 544 irreducible k-points. The sums over the Fermi surface are at 300 K, without spin–orbit coupling. The plasma frequency is Drude's, unscreened. All electrons are taken to have one mean free path λ, which isn't calculated. Correlations that make electrons heavier are left out."], "values": {"plasma_frequency_eV": 5.23, "rms_fermi_velocity_1e5_m_per_s": 8.77, "resistivity_times_mean_free_path_1e-16_ohm_m2": 16.3, "lowest_plasma_frequency_eV": 4.0, "highest_plasma_frequency_eV": 5.74, "resistivity_times_mean_free_path_along_best_axis_1e-16_ohm_m2": 13.5, "resistivity_times_mean_free_path_along_worst_axis_1e-16_ohm_m2": 27.8}, "structure": {"cell": {"a": 4.575, "c": 11.481}, "sites": [["Sr", "2g", 0, 0.5, 0.2449], ["Zn", "1a", 0, 0, 0], ["Zn", "1b", 0.5, 0.5, 0], ["Zn", "2g", 0, 0.5, 0.6409], ["In", "1c", 0.5, 0.5, 0.5], ["In", "2g", 0, 0.5, 0.8706], ["Sn", "1d", 0, 0, 0.5]], "relaxed_in": "r²SCAN", "starting_structure": "a calculated one from the Alexandria database"}, "ground_state": {"method": "r²SCAN", "program": "dft", "energy_above_hull_meV_per_atom": 56, "magnetic_order": "none"}, "notes_on_the_results": {"notes": ["The plasma frequency is 5.74 eV in the ab plane and 4.00 along c, with a root mean square of 5.23. On their own k-mesh, these sums have 0.33 states per eV and atom at the Fermi level.", "The resistivity times λ is 13.5 × 10⁻¹⁶ Ω m² in the ab plane and 27.8 along c, with a harmonic mean of 16.3."]}, "run_times": {"this_property": ["r²SCAN single point with band energies (10 atoms, 196 k-points, bands at 40 k-points): 28 s on 4 vCPUs (AMD EPYC).", "r²SCAN single point with band energies, 6 runs (10 atoms, 196 k-points): from 12 s (bands at 92 k-points) to 43 s (bands at 320 k-points) on 16 vCPUs (AMD EPYC), summing to 2.7 min.", "BoltzTraP2, band interpolation and Boltzmann transport, 4 runs (10 atoms, 5 bands): from 5 s (40 irreducible k-points) to 11 s (544 irreducible k-points) on 4 vCPUs (AMD EPYC), summing to 32 s.", "Together these used 47 vCPU-minutes."]}}